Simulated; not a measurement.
{"formula": "Cs2NaAlF6", "space_group": "R-3m", "property": "relaxed structure and formation energy", "method": {"name": "r²SCAN", "program": "dft", "known_error": "On oxides and halides in our tests, it missed measured formation enthalpies by 0.07 eV per atom and volumes by 1% on average. Its competing phases and elements may have used any of our builds. Put on one zero, their energies agreed within 0.13 meV per atom in nine of ten, but about one magnetic run in fifty ended in another state."}, "notes": ["A learned potential took the relaxation's first steps, and DFT finished it. No distortion of lower symmetry was looked for, except any that an order of spins or orbitals brings, so the crystal may be unstable against one.", "The hull is built from a list of measured and predicted phases of these elements, in the same method. Most of those were relaxed by a learned potential and then loosely by DFT, which in a few left the potential's cell as it was.", "A label such as Cs1 counts that element's sites, in the structure's order.", "The formation energy is relative to bcc Cs, bcc Na, fcc Al and F₂ molecules.", "The gap of a halide in r²SCAN is typically 25 to 35% too narrow, by our tests."], "caution": "Some of these results are doubtful; see the notes after them.", "values": {"formation_energy_eV_per_atom": -3.441, "energy_above_hull_meV_per_atom": 0, "cohesive_energy_eV_per_atom": 4.57, "band_gap_eV": 7.97, "gap_is_direct": true, "least_direct_gap_eV": 7.97, "density_g_per_cm3": 4.37, "volume_Å3_per_atom": 16.33, "magnetic_order": "none", "dimensions_of_bonding": 3, "is_polar": false, "nearest_neighbours_Å": {"Al–F": 1.82, "Na–F": 2.29, "Cs–F": 3.07}, "neighbours": {"Cs1": "12 F (3 at 3.07, 6 at 3.10 and 3 at 3.15 Å) [distorted CsF₁₂ anticuboctahedron]", "Cs2": "12 F (3 at 3.12, 6 at 3.14 and 3 at 3.32 Å) [distorted CsF₁₂ cuboctahedron]", "Na": "6 F (3 at 2.29 and 3 at 2.34 Å) [NaF₆ octahedron, angles 65 to 102°]", "Al1 and Al2": "6 F at 1.82 to 1.83 Å [AlF₆ octahedron]", "F1 and F2": "1 Al at 1.82 to 1.83 Å, 1 Na at 2.29 to 2.34 Å and 4 Cs at 3.07 to 3.32 Å"}, "shortest_distances_of_other_pairs_Å": {"Na–Al": 2.91, "Cs–Na": 3.59, "Cs–Al": 3.74}, "lowest_mixture_of_other_formulas": [{"formula": "Cs3AlF6", "space_group": "I4/m", "share_of_atoms": 0.667, "formation_energy_eV_per_atom": -3.418, "structure_is_by_analogy": true}, {"formula": "Na3AlF6", "space_group": "P2_1/c", "share_of_atoms": 0.333, "formation_energy_eV_per_atom": -3.403, "structure_is_from": "the Materials Project"}], "energy_above_that_mixture_meV_per_atom": -28}, "measured": ["Measured at an unlisted temperature: a = 6.181 Å and c = 29.845 Å (Bordallo et al., Journal of Chemical Physics 115, 4300, 2001; COD 1525699). The relaxed volume is 0.8% smaller. In the measured cell, the relaxed fractional coordinates put every atom within 0.03 Å of its measured place.", "Measured: volume 16.46 Å³/atom (diffraction).", "Measured: volume 16.42 Å³/atom (diffraction)."], "structure": {"cell": {"a": 6.168, "c": 29.746}, "sites": [["Cs", "6c", 0, 0, 0.128], ["Cs", "6c", 0, 0, 0.2808], ["Na", "6c", 0, 0, 0.402], ["Al", "3a", 0, 0, 0], ["Al", "3b", 0, 0, 0.5], ["F", "18h", 0.1368, 0.8632, 0.4635], ["F", "18h", 0.1411, 0.8589, 0.035]], "relaxed_in": "r²SCAN", "before_relaxation": {"source": "a measured one from the Crystallography Open Database", "space_group": "R-3m", "cell": {"a": 6.181, "c": 29.845}, "sites": [["Cs", "6c", 0, 0, 0.1282], ["Cs", "6c", 0, 0, 0.28], ["Na", "6c", 0, 0, 0.4018], ["Al", "3a", 0, 0, 0], ["Al", "3b", 0, 0, 0.5], ["F", "18h", 0.136, 0.864, 0.4638], ["F", "18h", 0.1392, 0.8608, 0.035]]}}, "notes_on_the_results": {"notes": ["Through its 6 F, Na shares a face with 1 Al, and corners with 3 Al. Through its 6 F, Al1 shares corners with 6 Na. Through its 6 F, Al2 shares faces with 2 Na. That count leaves out Cs.", "Learned potentials relaxed some other structures of this formula and put them higher, and DFT didn't calculate them, so one may still be lower. The nearest is in space group Fm-3m, and is estimated to lie about 15 meV per atom higher.", "The relaxed crystal is itself among the listed phases, one from the Materials Project, and the Materials Project or the COD lists a sample in its space group.", "No moments survive from a start with parallel spins.", "The band gap is direct, at Γ. The valence bands are as high at a point near k = (0, 0.29, 1.25), to within 0.01 eV. Here k is in the reciprocal axes of the conventional cell."]}, "run_times": {"relaxation_and_ground_state": ["r²SCAN single point, 2 runs (20 atoms): 12 s (32 k-points, spin-polarised) and 12 s (108 k-points) on 4 vCPUs (AMD EPYC).", "r²SCAN relaxation (20 atoms, 32 k-points, 4 steps): 11 s on 4 vCPUs (AMD EPYC).", "r²SCAN single point with band energies (20 atoms, 32 k-points, bands at 40 k-points): 9 s on 16 vCPUs (AMD EPYC).", "r²SCAN single point with band energies (20 atoms, 32 k-points, bands at 14 k-points): 11 s on 4 vCPUs (AMD EPYC).", "Together these used 5.5 vCPU-minutes."]}}